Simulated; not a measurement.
{"formula": "C12H9BrCl3NO", "space_group": "P-1", "property": "spin–orbit splittings at the band edges", "method": {"name": "r²SCAN with spin–orbit coupling", "program": "dft", "known_error": "In our tests on 11 semiconductors with no atom heavier than tellurium, r²SCAN's split-off energies were typically 5% under the measured ones (in Carrier and Wei, arXiv:cond-mat/0403409), while its gaps are usually too narrow, and its spin splittings have had only one test against measurement (Sakano et al., arXiv:1205.3005)."}, "notes": ["The bands, and so the gap, were made self-consistent with spin–orbit coupling, with no atom moved.", "The crystal has an inversion, which with time reversal keeps every level twofold, so no band's spins are split.", "Coordinates of k are in the reciprocal axes of the conventional cell.", "The remaining notes are on the crystal's structure and ground state.", "In a crystal of molecules, the gap in r²SCAN+rVV10 was typically 35 to 45% narrower than by G₀W₀ in our tests."], "structure": {"cell": {"a": 6.91, "b": 9.262, "c": 11.02, "alpha": 83.46, "beta": 78.85, "gamma": 76.89}, "sites": [["C", "2i", 0.041, 0.101, 0.2206], ["C", "2i", 0.0558, 0.2155, 0.1274], ["C", "2i", 0.0744, 0.7538, 0.9582], ["C", "2i", 0.104, 0.9838, 0.7739], ["C", "2i", 0.1452, 0.6618, 0.4837], ["C", "2i", 0.1472, 0.5814, 0.5985], ["C", "2i", 0.2171, 0.8397, 0.9509], ["C", "2i", 0.2324, 0.9552, 0.8602], ["C", "2i", 0.2443, 0.5934, 0.3759], ["C", "2i", 0.2457, 0.4335, 0.604], ["C", "2i", 0.3429, 0.4459, 0.3836], ["C", "2i", 0.3457, 0.3621, 0.4974], ["H", "2i", 0.027, 0.1595, 0.4456], ["H", "2i", 0.0648, 0.6637, 0.0294], ["H", "2i", 0.074, 0.6326, 0.6836], ["H", "2i", 0.1158, 0.0729, 0.7018], ["H", "2i", 0.1695, 0.2811, 0.1215], ["H", "2i", 0.1846, 0.97, 0.351], ["H", "2i", 0.2429, 0.6553, 0.2865], ["H", "2i", 0.2937, 0.111, 0.2866], ["H", "2i", 0.3439, 0.0218, 0.8563], ["O", "2i", 0.0502, 0.805, 0.4723], ["N", "2i", 0.1616, 0.0767, 0.3135], ["Br", "2i", 0.4016, 0.7933, 0.0647], ["Cl", "2i", 0.2397, 0.3378, 0.7481], ["Cl", "2i", 0.4641, 0.365, 0.248], ["Cl", "2i", 0.4667, 0.1781, 0.5055]], "relaxed_in": "r²SCAN+rVV10", "starting_structure": "a measured one from the Crystallography Open Database"}, "values": {"r²SCAN_gap_without_the_coupling_eV": 3.59, "r²SCAN_gap_with_the_coupling_eV": 3.59, "valence_top_at": "zone-boundary point k = (0, 0.5, 0.5)", "conduction_bottom_at": "zone-boundary point k = (0.5, 0, 0)", "valence_spin_splitting_meV": 0, "valence_spin_splitting_coefficient_α_eV_Å": 0, "conduction_spin_splitting_meV": 0, "conduction_spin_splitting_coefficient_α_eV_Å": 0}, "ground_state": {"method": "r²SCAN+rVV10", "program": "dft", "energy_above_hull_meV_per_atom": 266, "magnetic_order": "none"}, "notes_on_the_results": {"notes": ["Without the coupling, neither edge is a threefold level that lies clear of the other bands, so no split-off energy is given."]}, "run_times": {"this_property": ["r²SCAN single point, 2 runs (54 atoms): 6 s (18 k-points) and 24 s (72 k-points) on 16 vCPUs (Intel Xeon).", "r²SCAN single point with band energies, 3 runs (54 atoms, 18 k-points): from 7 s (bands at 15 k-points) to 30 s (bands at 95 k-points) on 16 vCPUs, summing to 47 s.", "r²SCAN+SOC single point with band energies (54 atoms, 18 k-points, with a search for the band edges over many further k-points): 17 s on 16 vCPUs (AMD EPYC).", "Together these used 25 vCPU-minutes."]}}